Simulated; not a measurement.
{"formula": "SrPd", "space_group": "Cmcm", "property": "surface energy and work function", "of": {"face": "(0 1 0)", "termination": "Sr, with Pd at 0.77 Å beneath it as cut"}, "method": {"name": "r²SCAN on a slab", "program": "dft", "known_error": "In our r²SCAN tests, work functions were 0.2 eV too low on average and up to 0.7 (37 faces of 16 crystals), and five elements' mean surface energies within 21% of measurement; compounds' are untested."}, "notes": ["The surface stress is rough: in our test on one face of a metal, it went from 0.8 to 1.9 N/m with the mesh and the thickness.", "The cut breaks 20.9 Sr–Sr (3.99 Å) and 10.4 Sr–Pd (3.29 Å) bonds per nm², for the two new faces together.", "The slab is bare and stoichiometric. A learned potential (PET-OMat) chose its cut and starting positions, from which r²SCAN relaxed it. A reconstruction may have been missed, and no other thickness was tried."], "values": {"surface_energy_J_per_m2": 0.45, "work_function_eV": 2.53, "tensile_surface_stress_averaged_over_directions_N_per_m": 0.9, "outer_atoms_move_out_from_slab_middle_A": {"Sr": 0.02}}, "structure": {"cell": {"a": 4.244, "b": 11.335, "c": 4.514}, "sites": [["Sr", "4c", 0, 0.139, 0.25], ["Pd", "4c", 0, 0.429, 0.25]], "relaxed_in": "r²SCAN", "starting_structure": "a calculated one from the Materials Project", "slab": {"atoms": 12, "thickness_A": 17.0, "surface_cell": {"a": 4.24, "b": 4.51, "gamma": 90.0}}}, "ground_state": {"method": "r²SCAN", "program": "dft", "energy_above_hull_meV_per_atom": 0, "magnetic_order": "none"}, "run_times": {"this_property": ["The learned potential PET-OMat, first guess at the structure, which DFT may not use (4 atoms): 10 s on 4 vCPUs (AMD EPYC).", "The learned potential PET-OMat, screening and relaxations of candidate slabs, 3 runs (at most 112 atoms): from 24 s (1 face) to 75 s (12 faces) on 16 vCPUs (AMD EPYC), summing to 2.1 min.", "r²SCAN relaxation in a fixed cell (12 atoms, 72 k-points, cell with vacuum, 4 steps): 96 s on 4 vCPUs (Intel Xeon Platinum 8375C).", "r²SCAN relaxation in a fixed cell, 2 runs (cell with vacuum): 16 s (12 atoms, 81 k-points, 3 steps) and 18 s (16 atoms, 48 k-points, 4 steps) on 16 vCPUs (AMD EPYC).", "r²SCAN single point, 4 runs: from 16 s (4 atoms, 1,872 k-points) to 47 s (12 atoms, 156 k-points, cell with vacuum) on 4 vCPUs, summing to 2.1 min.", "r²SCAN single point, 2 runs (cell with vacuum): 23 s (12 atoms, 169 k-points) and 26 s (16 atoms, 108 k-points) on 16 vCPUs (AMD EPYC).", "Together these used 72 vCPU-minutes.", "These runs were for 3 cuts of its faces together."]}}